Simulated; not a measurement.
{"formula": "Ti4RuZn3", "space_group": "P4/mmm", "property": "plasma frequency and Fermi velocity", "method": {"name": "r²SCAN", "program": "The DFT code and BoltzTraP2 26.3.1", "known_error": "In our tests on 28 metals, its plasma frequencies missed the measured ones by 13% in the median and were mostly too high, most of all in the magnets Fe and FeSn, at 1.7 and 2.6 times the measured."}, "notes": ["BoltzTraP2 interpolated the bands from 1088 irreducible k-points. The sums over the Fermi surface are at 300 K, without spin–orbit coupling. The plasma frequency is Drude's, unscreened. All electrons are taken to have one mean free path λ, which isn't calculated. Correlations that make electrons heavier are left out.", "These are the figures of the magnetic order that is given, and can change much with that order."], "caution": "The crystal's structure or ground state is in some doubt; see the notes after the results.", "values": {"plasma_frequency_eV": 1.91, "rms_fermi_velocity_1e5_m_per_s": 2.61, "resistivity_times_mean_free_path_1e-16_ohm_m2": 37.9, "lowest_plasma_frequency_eV": 1.85, "highest_plasma_frequency_eV": 2.02, "resistivity_times_mean_free_path_along_best_axis_1e-16_ohm_m2": 34.3, "resistivity_times_mean_free_path_along_worst_axis_1e-16_ohm_m2": 40.0}, "structure": {"cell": {"a": 3.1, "c": 12.503}, "sites": [["Ti", "2g", 0, 0, 0.1199], ["Ti", "2g", 0, 0, 0.3734], ["Ru", "1c", 0.5, 0.5, 0], ["Zn", "1d", 0.5, 0.5, 0.5], ["Zn", "2h", 0.5, 0.5, 0.2468]], "relaxed_in": "r²SCAN", "starting_structure": "a calculated one from the Alexandria database"}, "ground_state": {"method": "r²SCAN", "program": "dft", "energy_above_hull_meV_per_atom": 35, "magnetic_order": "antiferromagnetic", "kind_of_order_is_decided_in_this_method": false}, "notes_on_the_results": {"notes": ["The plasma frequency is 1.85 eV in the ab plane and 2.02 along c, with a root mean square of 1.91. On their own k-mesh, these sums have 0.31 states per eV and atom at the Fermi level.", "The resistivity times λ is 40.0 × 10⁻¹⁶ Ω m² in the ab plane and 34.3 along c, with a harmonic mean of 37.9.", "The remaining notes are on the crystal's structure and ground state.", "The magnetic order is undecided, since the lowest states are too close to rank with confidence. Only some starts reach its moments, and DFT often gives such a metal moments that the real one lacks, so this one's may not be real."]}, "run_times": {"this_property": ["r²SCAN single point with band energies, 7 runs (8 atoms, 726 k-points, spin-polarised): from 20 s (bands at 84 k-points) to 44 s (bands at 1,088 k-points) on 16 vCPUs (AMD EPYC), summing to 3.5 min.", "BoltzTraP2, band interpolation and Boltzmann transport, 4 runs (8 atoms, 12 bands): from 5 s (84 irreducible k-points) to 14 s (1,088 irreducible k-points) on 4 vCPUs (AMD EPYC), summing to 31 s.", "Together these used 58 vCPU-minutes."]}}